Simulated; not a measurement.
{"formula": "Sr3Ni", "space_group": "Cmcm", "property": "electric field gradients and quadrupole couplings", "method": {"name": "r²SCAN+rVV10", "program": "our DFT code", "known_error": "In our tests on 74 crystals, 83 quadrupole couplings of various elements lay typically 10% from the measured ones, and within 25% four times in five, though small ones can be far off."}, "notes": ["The gradients are for atoms at rest. Vzz is the tensor's principal value of largest size. A coupling is the size of eQVzz/h, for the isotope's tabulated quadrupole moment Q (Stone, IAEA, INDC(NDS)-0833, 2021). A site's number counts its element's sites in the structure's order.", "The gradient at Ni is less sure than the known error says. In our repeats of gradients over 0.3 × 10²¹ V/m² that passed our other checks, our DFT code's and VASP's sizes differed by over a quarter at 17 of 48 sites of Ni and 12 of 44 of Ir, against 4% of all others."], "caution": "Some of these results are doubtful; see the notes after them.", "structure": {"cell": {"a": 4.182, "b": 13.939, "c": 10.335}, "sites": [["Sr", "4c", 0, 0.0913, 0.25], ["Sr", "8f", 0, 0.3519, 0.0733], ["Ni", "4c", 0, 0.7444, 0.25]], "relaxed_in": "r²SCAN+rVV10", "starting_structure": "a calculated one from the Alexandria database"}, "values": {"sites": {"Sr1": {"Vzz_1e21_V_per_m2": 3.69, "asymmetry": 0.21, "isotope": "87Sr", "quadrupole_coupling_size_MHz": 27.2, "highest_NQR_line_MHz": 4.52}, "Sr2": {"Vzz_1e21_V_per_m2": 2.14, "asymmetry": 0.26, "isotope": "87Sr", "quadrupole_coupling_size_MHz": 15.8, "highest_NQR_line_MHz": 2.62}, "Ni": {"Vzz_1e21_V_per_m2": -2.32, "asymmetry": 0.4, "Vzz_axis": "along c", "isotope": "61Ni", "quadrupole_coupling_size_MHz": 9.07, "highest_NQR_line_MHz": 4.66}}}, "ground_state": {"method": "r²SCAN+rVV10", "program": "our DFT code", "energy_above_hull_meV_per_atom": 108, "magnetic_order": "none"}, "notes_on_the_results": {"notes": ["By Löwdin's projections, Ni's d orbitals hold 9.00 electrons, and dxy + dx²−y² − (dxz + dyz)/2 − dz² is 0.00, with z along the axis of Vzz. These counts move charge from anions to cations, so they compare only between sites with like neighbours, and to about 0.03 electron. A positive imbalance makes Vzz more positive, but uneven p orbitals, which aren't counted, often outweigh it.", "At Sr1 and Sr2, a coarser mesh of k-points may change the gradient by up to a quarter, or by 0.04 × 10²¹ V/m² where it is small."]}, "run_times": {"this_property": ["Our DFT code, r²SCAN+rVV10 single point with electric field gradients, 2 runs (8 atoms): 19 s (600 k-points) and 30 s (1,280 k-points) on 16 vCPUs (AMD EPYC).", "Our DFT code, r²SCAN+rVV10 single point (8 atoms, 288 k-points): 16 s on 16 vCPUs (AMD EPYC).", "Together these used 17 vCPU-minutes."]}}